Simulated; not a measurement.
{"formula": "La2PdAu4Ga3", "space_group": "P-4m2", "property": "plasma frequency and Fermi velocity", "method": {"name": "r²SCAN", "program": "The DFT code and BoltzTraP2 26.3.1", "known_error": "In our tests on 28 metals, its plasma frequencies missed the measured ones by 13% in the median and were mostly too high, most of all in the magnets Fe and FeSn, at 1.7 and 2.6 times the measured."}, "notes": ["BoltzTraP2 interpolated the bands from 1560 irreducible k-points. The sums over the Fermi surface are at 300 K, without spin–orbit coupling. The plasma frequency is Drude's, unscreened. All electrons are taken to have one mean free path λ, which isn't calculated. Correlations that make electrons heavier are left out."], "structure": {"cell": {"a": 4.411, "c": 10.765}, "sites": [["La", "2g", 0, 0.5, 0.244], ["Pd", "1a", 0, 0, 0], ["Au", "1c", 0.5, 0.5, 0.5], ["Au", "1d", 0, 0, 0.5], ["Au", "2g", 0, 0.5, 0.8591], ["Ga", "1b", 0.5, 0.5, 0], ["Ga", "2g", 0, 0.5, 0.6267]], "relaxed_in": "r²SCAN", "starting_structure": "a calculated one from the Alexandria database"}, "values": {"plasma_frequency_eV": 4.54, "rms_fermi_velocity_1e5_m_per_s": 5.33, "resistivity_times_mean_free_path_1e-16_ohm_m2": 14.0, "lowest_plasma_frequency_eV": 3.21, "highest_plasma_frequency_eV": 5.08, "resistivity_times_mean_free_path_along_best_axis_1e-16_ohm_m2": 11.3, "resistivity_times_mean_free_path_along_worst_axis_1e-16_ohm_m2": 26.8}, "ground_state": {"method": "r²SCAN", "program": "dft", "energy_above_hull_meV_per_atom": 75, "magnetic_order": "none"}, "notes_on_the_results": {"notes": ["The plasma frequency is 5.08 eV in the ab plane and 3.21 along c, with a root mean square of 4.54. On their own k-mesh, these sums have 0.58 states per eV and atom at the Fermi level.", "The resistivity times λ is 11.3 × 10⁻¹⁶ Ω m² in the ab plane and 26.8 along c, with a harmonic mean of 14.0."]}, "run_times": {"this_property": ["r²SCAN single point with band energies (10 atoms, 256 k-points, bands at 50 k-points): 41 s on 4 vCPUs (Intel Xeon).", "r²SCAN single point with band energies, 9 runs (10 atoms, 256 k-points): from 14 s (bands at 105 k-points) to 80 s (bands at 780 k-points) on 16 vCPUs, summing to 5.1 min.", "BoltzTraP2, band interpolation and Boltzmann transport, 5 runs (10 atoms, 8 bands): from 5 s (50 irreducible k-points) to 28 s (1,560 irreducible k-points) on 4 vCPUs (AMD EPYC), summing to 57 s.", "Together these used 88 vCPU-minutes."]}}